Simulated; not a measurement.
{"formula": "Fe2CrO5", "space_group": "Cmcm", "property": "altermagnetism and spin splitting", "method": {"name": "r²SCAN+U (U = 2.5 eV on Fe and 1 eV on Cr)", "program": "dft", "known_error": "Its classing of a given order agreed with a second analysis for all 137 antiferromagnets in our tests, so it is as sure as the calculated order and structure."}, "notes": ["These values belong to the calculated collinear order, which may well not be the real one, and another order would have others.", "The remaining notes are on the crystal's structure and ground state.", "In our tests on oxides, the gap in r²SCAN with a U missed measured ones by 0.5 eV on average, and was about as often too wide as too narrow.", "r²SCAN+U can choose the wrong magnetic order, or give one to a crystal that really has none."], "caution": "The crystal's structure or ground state is in some doubt; see the notes after the results.", "structure": {"cell": {"a": 3.676, "b": 9.855, "c": 9.818}, "sites": [["Fe", "8f", 0, 0.1394, 0.0647], ["Cr", "4c", 0, 0.8213, 0.25], ["O", "4c", 0, 0.257, 0.25], ["O", "8f", 0, 0.0499, 0.6188], ["O", "8f", 0, 0.3049, 0.5838]], "relaxed_in": "r²SCAN+U (U = 2.5 eV on Fe and 1 eV on Cr)", "starting_structure": "a calculated one from the Alexandria database"}, "values": {"is_altermagnet": false, "largest_spin_moment_within_a_sphere_μB": 3.88, "best_other_order_less_best_altermagnet_meV_per_magnetic_atom": -71}, "ground_state": {"method": "r²SCAN+U", "program": "dft", "energy_above_hull_meV_per_atom": 82, "magnetic_order": "antiferromagnetic"}, "notes_on_the_results": {"notes": ["In the calculated order, spins are opposed in half of the Fe–Fe pairs at 3.03 Å and in all of the Cr–Fe pairs at 3.11 Å. The real crystal's pattern can be another.", "It isn't an altermagnet, since a translation takes one spin's atoms to the other's, which makes the two spins' bands the same at every k-point. Of the orders that were searched, the best altermagnet lies 71 meV per Fe or Cr atom higher. That compares the best order of each sort on the structure and k-points of the search's rougher runs, and so leaves out what each gains by relaxing.", "The remaining notes are on the crystal's structure and ground state.", "Another structure of this formula, one from the Materials Project in space group C2/c, lies 22 meV per atom below the crystal.", "In its magnetic order, a distortion strains the crystal by up to 0.3% and shifts atoms by up to 0.01 Å, which is averaged out in the structure that is given."]}}